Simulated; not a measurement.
{"material": "amorphous Al₀.₅Hf₀.₅O₁.₀₇N₀.₄₆ on GaN", "family": "amorphous insulators on GaN and silicon carbide", "design": {"channel": "GaN", "host": "Al", "guest": "Hf", "share": 0.5, "nitrogen": 0.3}, "what": "one periodic stack of amorphous Al₀.₅Hf₀.₅O₁.₀₇N₀.₄₆ and GaN(0001), with two interfaces", "formula": "Al24Ga120Hf24H18N144O57", "method": "Quenched from the melt with the learned potential PET-MAD, and partly relaxed in r²SCAN with the channel's inner planes held. The barriers use this stack's line-up, HSE06 edges for the channel, and dielectric-dependent PBE0 edges for the vibrating glass. The channel is two mirrored halves, whose backs are capped with hydrogen and face each other across a gap.", "check_against_measurements": {"summary": "Barriers for holes were compared with 18 photoemission values from three groups, mostly of simple oxides on GaN. A change of insulator within one group's values was 0.63 eV off, against 1.03 eV for predicting no change, but among the metal oxides alone it was hardly better than predicting no change. Barriers for electrons failed the same check (1.6 eV off, no better than no change), and oxynitrides, the interface's own dipole and the other properties are unchecked.", "properties": {"barrier for holes": {"bar": "missed, with an error in a change of 0.63 eV, where 0.5 was allowed and predicting no change gives 1.03", "least_change_taken_as_resolved": "0.65 eV"}}, "failed": {"barrier for electrons": "an error in a change of 1.63 eV, against a bar of 0.50 and 1.60 for predicting no change"}}, "known_limit": "Against 12 measured cases on GaN and SiC, ten of this method's conduction edges were within about 0.8 eV, as often high as low. MgO's was about 3 eV too low, and that of an oxide of Al and Ti 1.5 eV too high. So a change in the barrier for electrons between insulators was no better than predicting none.", "caveats": ["By our own rule, a cell is partly crystallised if its cations' strongest Bragg peak is over half a perfect crystal's. Glassy ones have 0.15 to 0.4 of it, and some lie between.", "The hybrid's gaps of these glasses can miss those of real films by about 2 eV either way. Silica's is 9.9 eV against a measured 8.9 (Afanas'ev and Stesmans, 2000), and MgO's barriers on GaN are 2.3 eV for holes and 0.1 for electrons, against a measured 1.2 and 2.8 (Supardan and colleagues, 2019)."], "against_photoemission": "This very pair wasn't compared. In the check's Al₂O₃ on GaN, the insulator's conduction edge over the channel's valence edge is 0.13 eV above the median of 3 series of measurements (whose values span 0.8 eV), and the barrier for holes is within 0.1 eV of the median of 2 series of measurements (whose values span 0.8 eV). In the check's Al₀.₆₄Ti₀.₃₆O₁.₆₈ on GaN, the insulator's conduction edge over the channel's valence edge is 1.55 eV above one group's measured value, and the barrier for holes is 0.66 eV above one group's measured value. In the check's HfO₂ on GaN, the barrier for holes is 0.31 eV above the median of 2 series of measurements (whose values span 1.3 eV). Nitrogen moves the valence edge, and this design may miss by another amount.", "quench_ps": 13.8, "partly_crystallised": false, "strongest_bragg_peak_of_the_cations": 0.219, "barriers_ev": {"electrons": 1.793, "holes": -0.172}, "r2scan_gap_at_one_k_point_ev": 1.748, "largest_force_left_ev_angstrom": 0.045, "structure_from_learned_potential": {"lattice_angstrom": [[9.567, 5.524, 0.0], [-9.567, 5.524, 0.0], [0.0, 0.0, 46.028]], "sites_fractional": [["Ga", 0.0115, 0.505, 0.6101], ["Ga", 0.1685, 0.8355, 0.6114], ["Ga", 0.0013, 0.9961, 0.6109], ["Ga", 0.1753, 0.3334, 0.6072], ["Ga", 0.3409, 0.6678, 0.608], ["Ga", 0.3403, 0.1704, 0.6121], ["Ga", 0.5053, 0.5047, 0.6093], ["Ga", 0.6707, 0.8398, 0.6103], ["Ga", 0.4993, 0.9988, 0.6085], ["Ga", 0.6713, 0.3314, 0.6058], ["Ga", 0.8357, 0.6666, 0.6081], ["Ga", 0.8405, 0.1685, 0.61], ["N", 0.174, 0.6724, 0.5963], ["N", 0.3335, 0.0017, 0.5965], ["N", 0.1696, 0.1626, 0.5966], ["N", 0.3382, 0.5012, 0.5944], ["N", 0.5037, 0.8359, 0.5948], ["N", 0.5055, 0.3377, 0.5954], ["N", 0.6702, 0.6711, 0.5959], ["N", 0.8396, 0.0027, 0.596], ["N", 0.6709, 0.1623, 0.5951], ["N", 0.8415, 0.5006, 0.5954], ["N", 0.0036, 0.8322, 0.5956], ["N", 0.0069, 0.3363, 0.5958], ["Ga", 0.1675, 0.6679, 0.5534], ["Ga", 0.3327, 0.0002, 0.5537], ["Ga", 0.1669, 0.165, 0.5536], ["Ga", 0.3341, 0.5003, 0.5523], ["Ga", 0.5009, 0.8339, 0.5528], ["Ga", 0.4997, 0.3337, 0.553], ["Ga", 0.6668, 0.6673, 0.5532], ["Ga", 0.8344, 0.0002, 0.5535], ["Ga", 0.6674, 0.1652, 0.5527], ["Ga", 0.835, 0.5006, 0.5528], ["Ga", 0.0011, 0.8336, 0.5533], ["Ga", 0.0005, 0.3337, 0.5532], ["N", 0.0, 0.5, 0.5392], ["N", 0.1667, 0.8333, 0.5392], ["N", 0.0, 0.0, 0.5392], ["N", 0.1667, 0.3333, 0.5392], ["N", 0.3333, 0.6667, 0.5392], ["N", 0.3333, 0.1667, 0.5392], ["N", 0.5, 0.5, 0.5392], ["N", 0.6667, 0.8333, 0.5392], ["N", 0.5, 0.0, 0.5392], ["N", 0.6667, 0.3333, 0.5392], ["N", 0.8333, 0.6667, 0.5392], ["N", 0.8333, 0.1667, 0.5392], ["Ga", 0.0, 0.5, 0.4967], ["Ga", 0.1667, 0.8333, 0.4967], ["Ga", 0.0, 0.0, 0.4967], ["Ga", 0.1667, 0.3333, 0.4967], ["Ga", 0.3333, 0.6667, 0.4967], ["Ga", 0.3333, 0.1667, 0.4967], ["Ga", 0.5, 0.5, 0.4967], ["Ga", 0.6667, 0.8333, 0.4967], ["Ga", 0.5, 0.0, 0.4967], ["Ga", 0.6667, 0.3333, 0.4967], ["Ga", 0.8333, 0.6667, 0.4967], ["Ga", 0.8333, 0.1667, 0.4967], ["N", 0.1667, 0.6667, 0.4828], ["N", 0.3333, 1.0, 0.4828], ["N", 0.1667, 0.1667, 0.4828], ["N", 0.3333, 0.5, 0.4828], ["N", 0.5, 0.8333, 0.4828], ["N", 0.5, 0.3333, 0.4828], ["N", 0.6667, 0.6667, 0.4828], ["N", 0.8333, 1.0, 0.4828], ["N", 0.6667, 0.1667, 0.4828], ["N", 0.8333, 0.5, 0.4828], ["N", 0.0, 0.8333, 0.4828], ["N", 1.0, 0.3333, 0.4828], ["Ga", 0.1667, 0.6667, 0.4403], ["Ga", 0.3333, 1.0, 0.4403], ["Ga", 0.1667, 0.1667, 0.4403], ["Ga", 0.3333, 0.5, 0.4403], ["Ga", 0.5, 0.8333, 0.4403], ["Ga", 0.5, 0.3333, 0.4403], ["Ga", 0.6667, 0.6667, 0.4403], ["Ga", 0.8333, 1.0, 0.4403], ["Ga", 0.6667, 0.1667, 0.4403], ["Ga", 0.8333, 0.5, 0.4403], ["Ga", 0.0, 0.8333, 0.4403], ["Ga", 1.0, 0.3333, 0.4403], ["N", 0.0, 0.5, 0.4264], ["N", 0.1667, 0.8333, 0.4264], ["N", 0.0, 0.0, 0.4264], ["N", 0.1667, 0.3333, 0.4264], ["N", 0.3333, 0.6667, 0.4264], ["N", 0.3333, 0.1667, 0.4264], ["N", 0.5, 0.5, 0.4264], ["N", 0.6667, 0.8333, 0.4264], ["N", 0.5, 0.0, 0.4264], ["N", 0.6667, 0.3333, 0.4264], ["N", 0.8333, 0.6667, 0.4264], ["N", 0.8333, 0.1667, 0.4264], ["Ga", 0.0, 0.5, 0.3839], ["Ga", 0.1667, 0.8333, 0.3839], ["Ga", 0.0, 0.0, 0.3839], ["Ga", 0.1667, 0.3333, 0.3839], ["Ga", 0.3333, 0.6667, 0.3839], ["Ga", 0.3333, 0.1667, 0.3839], ["Ga", 0.5, 0.5, 0.3839], ["Ga", 0.6667, 0.8333, 0.3839], ["Ga", 0.5, 0.0, 0.3839], ["Ga", 0.6667, 0.3333, 0.3839], ["Ga", 0.8333, 0.6667, 0.3839], ["Ga", 0.8333, 0.1667, 0.3839], ["N", 0.1667, 0.6667, 0.37], ["N", 0.3333, 1.0, 0.37], ["N", 0.1667, 0.1667, 0.37], ["N", 0.3333, 0.5, 0.37], ["N", 0.5, 0.8333, 0.37], ["N", 0.5, 0.3333, 0.37], ["N", 0.6667, 0.6667, 0.37], ["N", 0.8333, 1.0, 0.37], ["N", 0.6667, 0.1667, 0.37], ["N", 0.8333, 0.5, 0.37], ["N", 0.0, 0.8333, 0.37], ["N", 1.0, 0.3333, 0.37], ["H", 0.3333, 1.0, 0.3478], ["H", 0.1667, 0.1667, 0.3478], ["H", 0.3333, 0.5, 0.3478], ["H", 0.5, 0.8333, 0.3478], ["H", 0.6667, 0.6667, 0.3478], ["H", 0.6667, 0.1667, 0.3478], ["H", 0.8333, 0.5, 0.3478], ["H", 0.0, 0.8333, 0.3478], ["H", 1.0, 0.3333, 0.3478], ["Ga", 0.9907, 0.4985, 1.0], ["Ga", 0.1624, 0.8341, 0.0019], ["Ga", 0.9924, 0.0028, 0.002], ["Ga", 0.1631, 0.3384, 0.9981], ["Ga", 0.3232, 0.6612, 0.9942], ["Ga", 0.3232, 0.1627, 0.0022], ["Ga", 0.4886, 0.4979, 0.0032], ["Ga", 0.6558, 0.8315, 0.0022], ["Ga", 0.4902, 0.9975, 0.0004], ["Ga", 0.658, 0.3345, 0.0012], ["Ga", 0.8303, 0.6691, 0.0016], ["Ga", 0.8267, 0.1698, 0.0018], ["N", 0.1607, 0.6641, 0.0125], ["N", 0.3275, 0.9987, 0.0153], ["N", 0.1598, 0.1695, 0.0146], ["N", 0.3256, 0.5035, 0.0143], ["N", 0.4868, 0.8291, 0.0135], ["N", 0.4908, 0.3301, 0.0146], ["N", 0.6625, 0.6667, 0.0141], ["N", 0.8237, 0.0006, 0.0148], ["N", 0.6572, 0.1662, 0.0136], ["N", 0.8259, 0.5003, 0.0147], ["N", 0.9951, 0.8356, 0.0142], ["N", 0.9948, 0.3347, 0.0136], ["Ga", 0.1673, 0.6658, 0.0556], ["Ga", 0.3331, 0.9999, 0.0573], ["Ga", 0.1661, 0.168, 0.0567], ["Ga", 0.3313, 0.5011, 0.0563], ["Ga", 0.4967, 0.8317, 0.056], ["Ga", 0.499, 0.3327, 0.0571], ["Ga", 0.6666, 0.6669, 0.057], ["Ga", 0.8321, 0.0001, 0.0571], ["Ga", 0.6651, 0.1662, 0.0566], ["Ga", 0.8331, 0.5, 0.0569], ["Ga", 0.9998, 0.8338, 0.0569], ["Ga", 0.0005, 0.334, 0.0563], ["N", 0.0, 0.5, 0.0703], ["N", 0.1667, 0.8333, 0.0703], ["N", 0.0, 0.0, 0.0703], ["N", 0.1667, 0.3333, 0.0703], ["N", 0.3333, 0.6667, 0.0703], ["N", 0.3333, 0.1667, 0.0703], ["N", 0.5, 0.5, 0.0703], ["N", 0.6667, 0.8333, 0.0703], ["N", 0.5, 0.0, 0.0703], ["N", 0.6667, 0.3333, 0.0703], ["N", 0.8333, 0.6667, 0.0703], ["N", 0.8333, 0.1667, 0.0703], ["Ga", 0.0, 0.5, 0.1129], ["Ga", 0.1667, 0.8333, 0.1129], ["Ga", 0.0, 0.0, 0.1129], ["Ga", 0.1667, 0.3333, 0.1129], ["Ga", 0.3333, 0.6667, 0.1129], ["Ga", 0.3333, 0.1667, 0.1129], ["Ga", 0.5, 0.5, 0.1129], ["Ga", 0.6667, 0.8333, 0.1129], ["Ga", 0.5, 0.0, 0.1129], ["Ga", 0.6667, 0.3333, 0.1129], ["Ga", 0.8333, 0.6667, 0.1129], ["Ga", 0.8333, 0.1667, 0.1129], ["N", 0.1667, 0.6667, 0.1268], ["N", 0.3333, 1.0, 0.1268], ["N", 0.1667, 0.1667, 0.1268], ["N", 0.3333, 0.5, 0.1268], ["N", 0.5, 0.8333, 0.1268], ["N", 0.5, 0.3333, 0.1268], ["N", 0.6667, 0.6667, 0.1268], ["N", 0.8333, 1.0, 0.1268], ["N", 0.6667, 0.1667, 0.1268], ["N", 0.8333, 0.5, 0.1268], ["N", 0.0, 0.8333, 0.1268], ["N", 1.0, 0.3333, 0.1268], ["Ga", 0.1667, 0.6667, 0.1693], ["Ga", 0.3333, 1.0, 0.1693], ["Ga", 0.1667, 0.1667, 0.1693], ["Ga", 0.3333, 0.5, 0.1693], ["Ga", 0.5, 0.8333, 0.1693], ["Ga", 0.5, 0.3333, 0.1693], ["Ga", 0.6667, 0.6667, 0.1693], ["Ga", 0.8333, 1.0, 0.1693], ["Ga", 0.6667, 0.1667, 0.1693], ["Ga", 0.8333, 0.5, 0.1693], ["Ga", 0.0, 0.8333, 0.1693], ["Ga", 1.0, 0.3333, 0.1693], ["N", 0.0, 0.5, 0.1832], ["N", 0.1667, 0.8333, 0.1832], ["N", 0.0, 0.0, 0.1832], ["N", 0.1667, 0.3333, 0.1832], ["N", 0.3333, 0.6667, 0.1832], ["N", 0.3333, 0.1667, 0.1832], ["N", 0.5, 0.5, 0.1832], ["N", 0.6667, 0.8333, 0.1832], ["N", 0.5, 0.0, 0.1832], ["N", 0.6667, 0.3333, 0.1832], ["N", 0.8333, 0.6667, 0.1832], ["N", 0.8333, 0.1667, 0.1832], ["Ga", 0.0, 0.5, 0.2257], ["Ga", 0.1667, 0.8333, 0.2257], ["Ga", 0.0, 0.0, 0.2257], ["Ga", 0.1667, 0.3333, 0.2257], ["Ga", 0.3333, 0.6667, 0.2257], ["Ga", 0.3333, 0.1667, 0.2257], ["Ga", 0.5, 0.5, 0.2257], ["Ga", 0.6667, 0.8333, 0.2257], ["Ga", 0.5, 0.0, 0.2257], ["Ga", 0.6667, 0.3333, 0.2257], ["Ga", 0.8333, 0.6667, 0.2257], ["Ga", 0.8333, 0.1667, 0.2257], ["N", 0.1667, 0.6667, 0.2396], ["N", 0.3333, 1.0, 0.2396], ["N", 0.1667, 0.1667, 0.2396], ["N", 0.3333, 0.5, 0.2396], ["N", 0.5, 0.8333, 0.2396], ["N", 0.5, 0.3333, 0.2396], ["N", 0.6667, 0.6667, 0.2396], ["N", 0.8333, 1.0, 0.2396], ["N", 0.6667, 0.1667, 0.2396], ["N", 0.8333, 0.5, 0.2396], ["N", 0.0, 0.8333, 0.2396], ["N", 1.0, 0.3333, 0.2396], ["H", 0.3333, 1.0, 0.2618], ["H", 0.1667, 0.1667, 0.2618], ["H", 0.3333, 0.5, 0.2618], ["H", 0.5, 0.8333, 0.2618], ["H", 0.6667, 0.6667, 0.2618], ["H", 0.6667, 0.1667, 0.2618], ["H", 0.8333, 0.5, 0.2618], ["H", 0.0, 0.8333, 0.2618], ["H", 1.0, 0.3333, 0.2618], ["N", 0.4948, 0.3099, 0.8616], ["O", 0.646, 0.4131, 0.6924], ["Al", 0.5232, 0.6771, 0.6682], ["O", 0.9624, 0.7519, 0.8104], ["Al", 0.528, 0.3734, 0.8244], ["Al", 0.0589, 0.3351, 0.8904], ["N", 0.0688, 0.685, 0.9095], ["O", 0.8556, 0.9847, 0.6969], ["N", 0.2702, 0.561, 0.8157], ["O", 0.8898, 0.1923, 0.6498], ["Al", 0.0452, 0.3501, 0.6612], ["Hf", 0.6562, 0.5232, 0.9412], ["N", 0.6645, 0.8477, 0.6511], ["Al", 0.301, 0.9809, 0.9435], ["Hf", 0.0887, 0.6046, 0.7367], ["O", 0.1347, 0.2277, 0.8715], ["Al", 0.8002, 0.7007, 0.8245], ["Hf", 0.9223, 0.2395, 0.7754], ["O", 0.7152, 0.7899, 0.808], ["Al", 0.4872, 0.8396, 0.9428], ["Hf", 0.1635, 0.172, 0.9401], ["Hf", 0.837, 0.4906, 0.6663], ["Hf", 0.7713, 0.6235, 0.7175], ["N", 0.7197, 0.2305, 0.7577], ["N", 0.3359, 0.6654, 0.952], ["Hf", 0.964, 0.9582, 0.732], ["O", 0.8963, 0.4236, 0.8031], ["N", 0.4615, 0.165, 0.7166], ["O", 0.465, 0.692, 0.7579], ["Al", 0.1791, 0.5285, 0.851], ["Al", 0.0875, 0.9087, 0.6751], ["O", 0.2843, 0.1124, 0.9629], ["O", 0.5962, 0.2797, 0.8053], ["Hf", 0.8073, 0.3291, 0.9347], ["N", 0.3705, 0.2022, 0.6524], ["O", 0.3722, 0.0899, 0.7797], ["O", 0.6615, 0.6799, 0.6912], ["Al", 0.0623, 0.1558, 0.8369], ["Hf", 0.3407, 0.4866, 0.9306], ["O", 0.6461, 0.2027, 0.903], ["N", 0.2214, 0.5595, 0.7081], ["Al", 0.0065, 0.6779, 0.9456], ["N", 0.1844, 0.3494, 0.9579], ["Al", 0.405, 0.7885, 0.7278], ["O", 0.6608, 0.3566, 0.9605], ["O", 0.9141, 0.5817, 0.7615], ["O", 0.4779, 0.512, 0.6498], ["O", 0.9034, 0.0175, 0.8524], ["O", 0.3757, 0.3579, 0.8089], ["O", 0.7436, 0.4676, 0.9081], ["O", 0.1239, 0.0018, 0.7609], ["O", 0.973, 0.0219, 0.9625], ["O", 0.8384, 0.8992, 0.908], ["O", 0.361, 0.6753, 0.6484], ["Hf", 0.1746, 0.374, 0.7267], ["Hf", 0.3693, 0.7384, 0.7909], ["Al", 0.8116, 0.8417, 0.6721], ["O", 0.9817, 0.9462, 0.6504], ["Hf", 0.694, 0.9413, 0.8285], ["O", 0.8139, 0.1827, 0.9605], ["Hf", 0.7308, 0.4086, 0.774], ["O", 0.9713, 0.1681, 0.9127], ["Al", 0.8578, 0.3126, 0.8338], ["O", 0.6952, 0.3145, 0.6457], ["O", 0.9415, 0.3919, 0.9038], ["O", 0.8272, 0.6437, 0.6482], ["N", 0.2013, 0.7368, 0.7728], ["O", 0.0124, 0.2821, 0.697], ["Al", 0.8492, 0.1338, 0.688], ["O", 0.9289, 0.8022, 0.6962], ["N", 0.3293, 0.3083, 0.9144], ["Hf", 0.9305, 0.5878, 0.8773], ["N", 0.811, 0.6789, 0.8636], ["N", 0.0805, 0.2313, 0.8017], ["O", 0.9239, 0.562, 0.7056], ["N", 0.2276, 0.5211, 0.8923], ["Al", 0.2428, 0.4036, 0.7951], ["O", 0.4511, 0.9748, 0.9595], ["Hf", 0.2913, 0.9871, 0.7378], ["O", 0.5682, 0.6041, 0.9136], ["Hf", 0.0384, 0.6359, 0.8012], ["O", 0.4829, 0.7908, 0.694], ["N", 0.2421, 0.8034, 0.7136], ["O", 0.0179, 0.3529, 0.8521], ["Hf", 0.2338, 0.1533, 0.7914], ["N", 0.4801, 0.9559, 0.7493], ["O", 0.6293, 0.9737, 0.9193], ["Al", 0.6033, 0.1173, 0.7282], ["O", 0.4914, 0.0023, 0.6495], ["N", 0.0312, 0.5065, 0.6529], ["O", 0.1192, 0.0327, 0.9047], ["O", 0.2741, 0.3379, 0.7604], ["O", 0.3687, 0.0615, 0.9084], ["N", 0.505, 0.9085, 0.8134], ["Hf", 0.5281, 0.1872, 0.672], ["N", 0.6734, 0.1042, 0.6932], ["Al", 0.2301, 0.6716, 0.9131], ["Hf", 0.6246, 0.6524, 0.7708], ["Hf", 0.3033, 0.1839, 0.8808], ["O", 0.4924, 0.4983, 0.9634], ["O", 0.6686, 0.5401, 0.8069], ["O", 0.7905, 0.3906, 0.8571], ["Hf", 0.5571, 0.0851, 0.789], ["O", 0.1559, 0.0127, 0.7067], ["O", 0.8409, 0.6686, 0.9588], ["O", 0.1913, 0.3411, 0.6488], ["O", 0.3558, 0.3674, 0.7028], ["Al", 0.4967, 0.3512, 0.7191], ["N", 0.612, 0.478, 0.7477], ["O", 0.6115, 0.8332, 0.8642], ["Hf", 0.808, 0.0117, 0.9397], ["O", 0.9599, 0.5062, 0.96], ["N", 0.7934, 0.7723, 0.7482], ["O", 0.152, 0.8312, 0.9608], ["Al", 0.5095, 0.0254, 0.9061], ["O", 0.9498, 0.1228, 0.7465], ["O", 0.383, 0.8389, 0.9095], ["N", 0.7746, 0.1452, 0.8135], ["O", 0.0802, 0.6203, 0.8466], ["O", 0.1895, 0.0953, 0.8331], ["N", 0.0727, 0.4261, 0.7573], ["Al", 0.3455, 0.3464, 0.6644], ["Hf", 0.2206, 0.6853, 0.6749], ["Al", 0.9814, 0.0429, 0.8879], ["O", 0.1615, 0.8262, 0.6535], ["Al", 0.5847, 0.9411, 0.6712], ["O", 0.6442, 0.8514, 0.9624], ["Hf", 0.695, 0.7434, 0.8851], ["Al", 0.6454, 0.3321, 0.88]]}, "structure_after_r2scan": {"lattice_angstrom": [[9.567, 5.524, 0.0], [-9.567, 5.524, 0.0], [0.0, 0.0, 46.028]], "sites_fractional": [["Ga", 0.013, 0.5026, 0.6098], ["Ga", 0.1704, 0.8338, 0.6113], ["Ga", 0.0029, 0.9954, 0.611], ["Ga", 0.1739, 0.332, 0.6087], ["Ga", 0.3428, 0.6667, 0.6076], ["Ga", 0.342, 0.1694, 0.6122], ["Ga", 0.5064, 0.5031, 0.609], ["Ga", 0.6733, 0.8401, 0.61], ["Ga", 0.5014, 0.9981, 0.6085], ["Ga", 0.6728, 0.3303, 0.606], ["Ga", 0.8376, 0.6649, 0.6082], ["Ga", 0.8455, 0.1713, 0.611], ["N", 0.1761, 0.6718, 0.596], ["N", 0.3352, 0.0008, 0.5964], ["N", 0.1709, 0.1628, 0.5969], ["N", 0.3384, 0.4987, 0.5945], ["N", 0.5059, 0.8354, 0.5946], ["N", 0.5073, 0.3368, 0.5953], ["N", 0.6721, 0.6703, 0.5958], ["N", 0.8422, 0.0038, 0.5961], ["N", 0.6732, 0.1617, 0.5953], ["N", 0.8423, 0.4993, 0.595], ["N", 0.0053, 0.8315, 0.5956], ["N", 0.0092, 0.3357, 0.5952], ["Ga", 0.1677, 0.6679, 0.5535], ["Ga", 0.3329, 0.0002, 0.5538], ["Ga", 0.167, 0.1655, 0.554], ["Ga", 0.3336, 0.4996, 0.5526], ["Ga", 0.5011, 0.834, 0.5528], ["Ga", 0.5, 0.3337, 0.5531], ["Ga", 0.6671, 0.6673, 0.5534], ["Ga", 0.8348, 0.0009, 0.5538], ["Ga", 0.6679, 0.165, 0.553], ["Ga", 0.8351, 0.5004, 0.5528], ["Ga", 0.0012, 0.8336, 0.5534], ["Ga", 0.0009, 0.3335, 0.5532], ["N", 0.0, 0.5, 0.5392], ["N", 0.1667, 0.8333, 0.5392], ["N", 0.0, 0.0, 0.5392], ["N", 0.1667, 0.3333, 0.5392], ["N", 0.3333, 0.6667, 0.5392], ["N", 0.3333, 0.1667, 0.5392], ["N", 0.5, 0.5, 0.5392], ["N", 0.6667, 0.8333, 0.5392], ["N", 0.5, 0.0, 0.5392], ["N", 0.6667, 0.3333, 0.5392], ["N", 0.8333, 0.6667, 0.5392], ["N", 0.8333, 0.1667, 0.5392], ["Ga", 0.0, 0.5, 0.4967], ["Ga", 0.1667, 0.8333, 0.4967], ["Ga", 0.0, 0.0, 0.4967], ["Ga", 0.1667, 0.3333, 0.4967], ["Ga", 0.3333, 0.6667, 0.4967], ["Ga", 0.3333, 0.1667, 0.4967], ["Ga", 0.5, 0.5, 0.4967], ["Ga", 0.6667, 0.8333, 0.4967], ["Ga", 0.5, 0.0, 0.4967], ["Ga", 0.6667, 0.3333, 0.4967], ["Ga", 0.8333, 0.6667, 0.4967], ["Ga", 0.8333, 0.1667, 0.4967], ["N", 0.1667, 0.6667, 0.4828], ["N", 0.3333, 1.0, 0.4828], ["N", 0.1667, 0.1667, 0.4828], ["N", 0.3333, 0.5, 0.4828], ["N", 0.5, 0.8333, 0.4828], ["N", 0.5, 0.3333, 0.4828], ["N", 0.6667, 0.6667, 0.4828], ["N", 0.8333, 1.0, 0.4828], ["N", 0.6667, 0.1667, 0.4828], ["N", 0.8333, 0.5, 0.4828], ["N", 0.0, 0.8333, 0.4828], ["N", 1.0, 0.3333, 0.4828], ["Ga", 0.1667, 0.6667, 0.4403], ["Ga", 0.3333, 1.0, 0.4403], ["Ga", 0.1667, 0.1667, 0.4403], ["Ga", 0.3333, 0.5, 0.4403], ["Ga", 0.5, 0.8333, 0.4403], ["Ga", 0.5, 0.3333, 0.4403], ["Ga", 0.6667, 0.6667, 0.4403], ["Ga", 0.8333, 1.0, 0.4403], ["Ga", 0.6667, 0.1667, 0.4403], ["Ga", 0.8333, 0.5, 0.4403], ["Ga", 0.0, 0.8333, 0.4403], ["Ga", 1.0, 0.3333, 0.4403], ["N", 0.0, 0.5, 0.4264], ["N", 0.1667, 0.8333, 0.4264], ["N", 0.0, 0.0, 0.4264], ["N", 0.1667, 0.3333, 0.4264], ["N", 0.3333, 0.6667, 0.4264], ["N", 0.3333, 0.1667, 0.4264], ["N", 0.5, 0.5, 0.4264], ["N", 0.6667, 0.8333, 0.4264], ["N", 0.5, 0.0, 0.4264], ["N", 0.6667, 0.3333, 0.4264], ["N", 0.8333, 0.6667, 0.4264], ["N", 0.8333, 0.1667, 0.4264], ["Ga", 0.0, 0.5, 0.3839], ["Ga", 0.1667, 0.8333, 0.3839], ["Ga", 0.0, 0.0, 0.3839], ["Ga", 0.1667, 0.3333, 0.3839], ["Ga", 0.3333, 0.6667, 0.3839], ["Ga", 0.3333, 0.1667, 0.3839], ["Ga", 0.5, 0.5, 0.3839], ["Ga", 0.6667, 0.8333, 0.3839], ["Ga", 0.5, 0.0, 0.3839], ["Ga", 0.6667, 0.3333, 0.3839], ["Ga", 0.8333, 0.6667, 0.3839], ["Ga", 0.8333, 0.1667, 0.3839], ["N", 0.1667, 0.6667, 0.37], ["N", 0.3333, 1.0, 0.37], ["N", 0.1667, 0.1667, 0.37], ["N", 0.3333, 0.5, 0.37], ["N", 0.5, 0.8333, 0.37], ["N", 0.5, 0.3333, 0.37], ["N", 0.6667, 0.6667, 0.37], ["N", 0.8333, 1.0, 0.37], ["N", 0.6667, 0.1667, 0.37], ["N", 0.8333, 0.5, 0.37], ["N", 0.0, 0.8333, 0.37], ["N", 1.0, 0.3333, 0.37], ["H", 0.3333, 1.0, 0.3478], ["H", 0.1667, 0.1667, 0.3478], ["H", 0.3333, 0.5, 0.3478], ["H", 0.5, 0.8333, 0.3478], ["H", 0.6667, 0.6667, 0.3478], ["H", 0.6667, 0.1667, 0.3478], ["H", 0.8333, 0.5, 0.3478], ["H", 0.0, 0.8333, 0.3478], ["H", 1.0, 0.3333, 0.3478], ["Ga", 0.9918, 0.4983, 0.9998], ["Ga", 0.1634, 0.8339, 0.0015], ["Ga", 0.9933, 0.0024, 0.0017], ["Ga", 0.1648, 0.3379, 0.9973], ["Ga", 0.3248, 0.6611, 0.9937], ["Ga", 0.3243, 0.1618, 0.0017], ["Ga", 0.49, 0.4978, 0.0027], ["Ga", 0.657, 0.8316, 0.0019], ["Ga", 0.4909, 0.9967, 0.0002], ["Ga", 0.6589, 0.3338, 0.0007], ["Ga", 0.8308, 0.6684, 0.001], ["Ga", 0.8279, 0.1692, 0.001], ["N", 0.1617, 0.6641, 0.0125], ["N", 0.3283, 0.9981, 0.0152], ["N", 0.1613, 0.1687, 0.0144], ["N", 0.3271, 0.5033, 0.0141], ["N", 0.4881, 0.8289, 0.0135], ["N", 0.4918, 0.3295, 0.0144], ["N", 0.6638, 0.6668, 0.014], ["N", 0.8249, 0.0008, 0.0147], ["N", 0.6584, 0.1658, 0.0134], ["N", 0.8265, 0.5, 0.0146], ["N", 0.9957, 0.8348, 0.014], ["N", 0.9958, 0.3343, 0.0133], ["Ga", 0.1674, 0.6658, 0.0553], ["Ga", 0.3331, 0.9998, 0.057], ["Ga", 0.1663, 0.1681, 0.0564], ["Ga", 0.3313, 0.5011, 0.0559], ["Ga", 0.4967, 0.8316, 0.0558], ["Ga", 0.499, 0.3326, 0.0567], ["Ga", 0.6668, 0.6669, 0.0567], ["Ga", 0.8322, 0.0003, 0.0568], ["Ga", 0.6653, 0.1662, 0.0563], ["Ga", 0.833, 0.5, 0.0567], ["Ga", 0.9997, 0.8336, 0.0567], ["Ga", 0.0006, 0.3339, 0.0559], ["N", 0.0, 0.5, 0.0703], ["N", 0.1667, 0.8333, 0.0703], ["N", 0.0, 0.0, 0.0703], ["N", 0.1667, 0.3333, 0.0703], ["N", 0.3333, 0.6667, 0.0703], ["N", 0.3333, 0.1667, 0.0703], ["N", 0.5, 0.5, 0.0703], ["N", 0.6667, 0.8333, 0.0703], ["N", 0.5, 0.0, 0.0703], ["N", 0.6667, 0.3333, 0.0703], ["N", 0.8333, 0.6667, 0.0703], ["N", 0.8333, 0.1667, 0.0703], ["Ga", 0.0, 0.5, 0.1129], ["Ga", 0.1667, 0.8333, 0.1129], ["Ga", 0.0, 0.0, 0.1129], ["Ga", 0.1667, 0.3333, 0.1129], ["Ga", 0.3333, 0.6667, 0.1129], ["Ga", 0.3333, 0.1667, 0.1129], ["Ga", 0.5, 0.5, 0.1129], ["Ga", 0.6667, 0.8333, 0.1129], ["Ga", 0.5, 0.0, 0.1129], ["Ga", 0.6667, 0.3333, 0.1129], ["Ga", 0.8333, 0.6667, 0.1129], ["Ga", 0.8333, 0.1667, 0.1129], ["N", 0.1667, 0.6667, 0.1268], ["N", 0.3333, 1.0, 0.1268], ["N", 0.1667, 0.1667, 0.1268], ["N", 0.3333, 0.5, 0.1268], ["N", 0.5, 0.8333, 0.1268], ["N", 0.5, 0.3333, 0.1268], ["N", 0.6667, 0.6667, 0.1268], ["N", 0.8333, 1.0, 0.1268], ["N", 0.6667, 0.1667, 0.1268], ["N", 0.8333, 0.5, 0.1268], ["N", 0.0, 0.8333, 0.1268], ["N", 1.0, 0.3333, 0.1268], ["Ga", 0.1667, 0.6667, 0.1693], ["Ga", 0.3333, 1.0, 0.1693], ["Ga", 0.1667, 0.1667, 0.1693], ["Ga", 0.3333, 0.5, 0.1693], ["Ga", 0.5, 0.8333, 0.1693], ["Ga", 0.5, 0.3333, 0.1693], ["Ga", 0.6667, 0.6667, 0.1693], ["Ga", 0.8333, 1.0, 0.1693], ["Ga", 0.6667, 0.1667, 0.1693], ["Ga", 0.8333, 0.5, 0.1693], ["Ga", 0.0, 0.8333, 0.1693], ["Ga", 1.0, 0.3333, 0.1693], ["N", 0.0, 0.5, 0.1832], ["N", 0.1667, 0.8333, 0.1832], ["N", 0.0, 0.0, 0.1832], ["N", 0.1667, 0.3333, 0.1832], ["N", 0.3333, 0.6667, 0.1832], ["N", 0.3333, 0.1667, 0.1832], ["N", 0.5, 0.5, 0.1832], ["N", 0.6667, 0.8333, 0.1832], ["N", 0.5, 0.0, 0.1832], ["N", 0.6667, 0.3333, 0.1832], ["N", 0.8333, 0.6667, 0.1832], ["N", 0.8333, 0.1667, 0.1832], ["Ga", 0.0, 0.5, 0.2257], ["Ga", 0.1667, 0.8333, 0.2257], ["Ga", 0.0, 0.0, 0.2257], ["Ga", 0.1667, 0.3333, 0.2257], ["Ga", 0.3333, 0.6667, 0.2257], ["Ga", 0.3333, 0.1667, 0.2257], ["Ga", 0.5, 0.5, 0.2257], ["Ga", 0.6667, 0.8333, 0.2257], ["Ga", 0.5, 0.0, 0.2257], ["Ga", 0.6667, 0.3333, 0.2257], ["Ga", 0.8333, 0.6667, 0.2257], ["Ga", 0.8333, 0.1667, 0.2257], ["N", 0.1667, 0.6667, 0.2396], ["N", 0.3333, 1.0, 0.2396], ["N", 0.1667, 0.1667, 0.2396], ["N", 0.3333, 0.5, 0.2396], ["N", 0.5, 0.8333, 0.2396], ["N", 0.5, 0.3333, 0.2396], ["N", 0.6667, 0.6667, 0.2396], ["N", 0.8333, 1.0, 0.2396], ["N", 0.6667, 0.1667, 0.2396], ["N", 0.8333, 0.5, 0.2396], ["N", 0.0, 0.8333, 0.2396], ["N", 1.0, 0.3333, 0.2396], ["H", 0.3333, 1.0, 0.2618], ["H", 0.1667, 0.1667, 0.2618], ["H", 0.3333, 0.5, 0.2618], ["H", 0.5, 0.8333, 0.2618], ["H", 0.6667, 0.6667, 0.2618], ["H", 0.6667, 0.1667, 0.2618], ["H", 0.8333, 0.5, 0.2618], ["H", 0.0, 0.8333, 0.2618], ["H", 1.0, 0.3333, 0.2618], ["N", 0.5016, 0.3091, 0.861], ["O", 0.6481, 0.4074, 0.6926], ["Al", 0.5288, 0.6741, 0.6677], ["O", 0.9726, 0.7505, 0.81], ["Al", 0.5369, 0.3743, 0.8235], ["Al", 0.0648, 0.333, 0.8901], ["N", 0.073, 0.6826, 0.9094], ["O", 0.8568, 0.9796, 0.6977], ["N", 0.2779, 0.5574, 0.8153], ["O", 0.901, 0.2012, 0.6498], ["Al", 0.0686, 0.372, 0.6673], ["Hf", 0.6587, 0.5192, 0.9404], ["N", 0.6692, 0.8475, 0.6508], ["Al", 0.3036, 0.9791, 0.9428], ["Hf", 0.0986, 0.5953, 0.7359], ["O", 0.1387, 0.2249, 0.8718], ["Al", 0.811, 0.7008, 0.8241], ["Hf", 0.9367, 0.2421, 0.776], ["O", 0.7262, 0.7895, 0.8073], ["Al", 0.4902, 0.8401, 0.9425], ["Hf", 0.1673, 0.1706, 0.9393], ["Hf", 0.8441, 0.4873, 0.6658], ["Hf", 0.7754, 0.6188, 0.7162], ["N", 0.7336, 0.2338, 0.7573], ["N", 0.3385, 0.6654, 0.9517], ["Hf", 0.9737, 0.9554, 0.7317], ["O", 0.9117, 0.4192, 0.8023], ["N", 0.4673, 0.1612, 0.7172], ["O", 0.4728, 0.6908, 0.7564], ["Al", 0.1873, 0.5266, 0.8507], ["Al", 0.0909, 0.906, 0.6745], ["O", 0.2881, 0.1113, 0.9625], ["O", 0.606, 0.28, 0.8048], ["Hf", 0.812, 0.3288, 0.9339], ["N", 0.3749, 0.2004, 0.6523], ["O", 0.3803, 0.0843, 0.7799], ["O", 0.6667, 0.6776, 0.6903], ["Al", 0.0719, 0.1532, 0.8369], ["Hf", 0.3462, 0.4855, 0.9297], ["O", 0.651, 0.2009, 0.9022], ["N", 0.1878, 0.518, 0.7005], ["Al", 0.009, 0.677, 0.9451], ["N", 0.1892, 0.3482, 0.9574], ["Al", 0.4313, 0.7988, 0.729], ["O", 0.6629, 0.354, 0.9602], ["O", 0.9316, 0.577, 0.7612], ["O", 0.4829, 0.51, 0.6495], ["O", 0.9122, 0.0134, 0.852], ["O", 0.3859, 0.3605, 0.8077], ["O", 0.7502, 0.4659, 0.9077], ["O", 0.132, 0.9957, 0.7609], ["O", 0.9747, 0.0209, 0.9625], ["O", 0.8424, 0.896, 0.9079], ["O", 0.3692, 0.6754, 0.6477], ["Hf", 0.1722, 0.3485, 0.7264], ["Hf", 0.3781, 0.7342, 0.7909], ["Al", 0.8153, 0.8402, 0.6726], ["O", 0.9848, 0.9447, 0.6504], ["Hf", 0.7024, 0.9386, 0.8281], ["O", 0.8173, 0.182, 0.96], ["Hf", 0.7436, 0.4092, 0.774], ["O", 0.9739, 0.1642, 0.9123], ["Al", 0.8666, 0.3106, 0.8336], ["O", 0.6969, 0.3132, 0.6455], ["O", 0.9469, 0.3889, 0.9036], ["O", 0.8333, 0.6396, 0.6479], ["N", 0.2134, 0.7384, 0.773], ["O", 0.0076, 0.2613, 0.6982], ["Al", 0.8499, 0.1261, 0.6856], ["O", 0.9338, 0.8007, 0.6958], ["N", 0.3317, 0.3072, 0.9137], ["Hf", 0.9391, 0.5872, 0.8764], ["N", 0.8179, 0.6769, 0.8633], ["N", 0.0885, 0.2283, 0.8019], ["O", 0.9287, 0.5582, 0.7054], ["N", 0.2327, 0.5197, 0.8923], ["Al", 0.2477, 0.4002, 0.7932], ["O", 0.4517, 0.9727, 0.9597], ["Hf", 0.2979, 0.9778, 0.739], ["O", 0.573, 0.601, 0.9128], ["Hf", 0.0506, 0.6361, 0.8009], ["O", 0.486, 0.7829, 0.6937], ["N", 0.2573, 0.7879, 0.7151], ["O", 0.0259, 0.3527, 0.852], ["Hf", 0.2447, 0.1519, 0.7907], ["N", 0.4971, 0.9605, 0.7496], ["O", 0.6323, 0.9729, 0.9191], ["Al", 0.6142, 0.1208, 0.7281], ["O", 0.492, 0.9983, 0.6493], ["N", 0.034, 0.5082, 0.6514], ["O", 0.1244, 0.0298, 0.9046], ["O", 0.2791, 0.316, 0.7597], ["O", 0.3742, 0.0616, 0.9081], ["N", 0.515, 0.9063, 0.8128], ["Hf", 0.5319, 0.1857, 0.6725], ["N", 0.6745, 0.0992, 0.6925], ["Al", 0.2341, 0.6695, 0.9133], ["Hf", 0.6353, 0.6521, 0.7705], ["Hf", 0.3088, 0.1816, 0.8795], ["O", 0.499, 0.4994, 0.9632], ["O", 0.6802, 0.5402, 0.8065], ["O", 0.7982, 0.3898, 0.8563], ["Hf", 0.569, 0.085, 0.7891], ["O", 0.1643, 0.0012, 0.7069], ["O", 0.8419, 0.6659, 0.9584], ["O", 0.1963, 0.3415, 0.6497], ["O", 0.3615, 0.365, 0.703], ["Al", 0.5014, 0.3465, 0.72], ["N", 0.6224, 0.478, 0.7477], ["O", 0.6185, 0.8313, 0.8638], ["Hf", 0.8113, 0.0096, 0.9389], ["O", 0.9623, 0.5057, 0.9598], ["N", 0.803, 0.7698, 0.7476], ["O", 0.154, 0.8304, 0.9606], ["Al", 0.5138, 0.0241, 0.9051], ["O", 0.9786, 0.1341, 0.7463], ["O", 0.3857, 0.8387, 0.9093], ["N", 0.7819, 0.1429, 0.8135], ["O", 0.0896, 0.6195, 0.8464], ["O", 0.2042, 0.1001, 0.8339], ["N", 0.1031, 0.4283, 0.7584], ["Al", 0.3505, 0.3454, 0.6646], ["Hf", 0.229, 0.6831, 0.6745], ["Al", 0.9863, 0.0389, 0.8877], ["O", 0.1659, 0.8247, 0.6532], ["Al", 0.5843, 0.9361, 0.6708], ["O", 0.6468, 0.8522, 0.9624], ["Hf", 0.7009, 0.7406, 0.8845], ["Al", 0.6531, 0.3315, 0.8792]]}, "definitions": "The barrier for holes is the channel's valence edge less the insulator's, and that for electrons is the insulator's conduction edge less the channel's. By our own rule, the glass's valence edge passes over one filled level for every 20 anions, which in oxides usually puts it 0.2 to 0.7 eV under the highest, and with nitrogen can put it further. Its conduction edge passes over up to as many empty levels that are spread over fewer than ten atoms.", "run_times": ["r²SCAN and HSE06 on the channel's crystal (4 atoms): 11 s on 16 vCPUs (Intel Xeon).", "melt, quench and vibrations of the glass with PET-MAD, 6 runs (111 atoms): 2,237 to 5,123 s each on 4 vCPUs (AMD EPYC).", "r²SCAN relaxation of the glass in the DFT code, 6 runs (111 atoms): 168 to 415 s each on 16 vCPUs (AMD EPYC, Intel Xeon).", "levels of the glass in the DFT code, once with HSE06 and twice with dielectric-dependent PBE0, 6 runs (111 atoms): 306 to 1,129 s each on 16 vCPUs (AMD EPYC, Intel Xeon).", "melt and quench of the insulator on the channel with PET-MAD, 10 runs (297 atoms): 852 to 1,817 s each on 16 vCPUs (AMD EPYC, Intel Xeon).", "r²SCAN relaxation of the stack in the DFT code, 10 runs (387 atoms): 419 to 1,019 s each on 16 vCPUs (AMD EPYC, Intel Xeon)."]}